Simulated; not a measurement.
{"formula": "SrPdF6", "space_group": "R-3", "property": "relaxed structure and formation energy", "method": {"name": "r²SCAN", "program": "dft", "known_error": "On oxides and halides in our tests, it missed measured formation enthalpies by 0.07 eV per atom and volumes by 1% on average. Its competing phases and elements may have used any of our builds. Put on one zero, their energies agreed within 0.13 meV per atom in nine of ten, but about one magnetic run in fifty ended in another state."}, "notes": ["The hull is built from a list of measured and predicted phases of these elements, in the same method. Most of those were relaxed by a learned potential and then loosely by DFT, which in a few left the potential's cell as it was.", "In our tests the cohesive energies of 22 transition metals missed by 0.4 eV per atom on average, and a compound carries its elements' errors in proportion.", "The formation energy is relative to fcc Sr (ferromagnetic in r²SCAN, unlike the real metal; the moments lower that metal by about 8 meV per Sr atom), fcc Pd (ferromagnetic in r²SCAN, unlike the real metal; the moments lower that metal by about 10 meV per Pd atom) and F₂ molecules.", "In our tests on compounds of Rh, Ir, Pd, Pt or Au with oxygen or a halogen, the gap in r²SCAN was typically 30 to 50% narrower than HSE06's, which may itself be too wide."], "caution": "Some of these results are doubtful; see the notes after them.", "structure": {"cell": {"a": 5.281, "c": 15.099}, "sites": [["Sr", "3a", 0, 0, 0], ["Pd", "3b", 0, 0, 0.5], ["F", "18f", 0.0352, 0.3088, 0.4254]], "relaxed_in": "r²SCAN", "before_relaxation": {"source": "a calculated one, made by putting other elements into a structure from the Materials Project or the Crystallography Open Database and relaxing it with the learned potential PET-OMat", "space_group": "R-3", "cell": {"a": 5.486, "c": 15.488}, "sites": [["Sr", "3a", 0, 0, 0], ["Pd", "3b", 0, 0, 0.5], ["F", "18f", 0.0047, 0.2879, 0.4265]]}}, "values": {"formation_energy_eV_per_atom": -2.541, "energy_above_hull_meV_per_atom": 37, "cohesive_energy_eV_per_atom": 3.94, "band_gap_eV": 2.72, "gap_is_direct": false, "least_direct_gap_eV": 2.77, "density_g_per_cm3": 4.21, "volume_Å3_per_atom": 15.2, "magnetic_order": "none", "dimensions_of_bonding": 3, "is_polar": false, "nearest_neighbours_Å": {"Pd–F": 1.91, "Sr–F": 2.45}, "neighbours": {"Sr": "6 F at 2.45 Å [SrF₆ octahedron]", "Pd": "6 F at 1.91 Å [PdF₆ octahedron]", "F": "1 Pd at 1.91 Å and 1 Sr at 2.45 Å"}, "shortest_distances_of_other_pairs_Å": {"Sr–Pd": 3.95}, "lowest_mixture_of_other_formulas": [{"formula": "PdF4", "space_group": "I4_1md", "share_of_atoms": 0.625, "formation_energy_eV_per_atom": -1.362, "structure_is_from": "the Materials Project"}, {"formula": "SrF2", "space_group": "Fm-3m", "share_of_atoms": 0.375, "formation_energy_eV_per_atom": -4.24, "structure_is_from": "the Materials Project"}], "energy_above_that_mixture_meV_per_atom": -99}, "notes_on_the_results": {"notes": ["DFT reaches this structure both by itself and after a learned potential has taken the relaxation's first steps. Its relaxation looked for no distortion of lower symmetry, except any that an order of spins or orbitals brings. A separate calculation of its harmonic phonons, in the same method, gave an imaginary mode. That may mean that the crystal would distort at 0 K. These values are for the structure as given.", "Through its 6 F, Sr shares corners with 6 Pd. Through its 6 F, Pd shares corners with 6 Sr.", "The crystal lies 37 meV per atom above another structure of this formula, one built by analogy with a form of BaIrF₆, in space group R-3 too but with its atoms arranged differently. That structure has a formation energy of −2.578 eV per atom and 12.6 Å³ per atom, and is listed with 8 atoms in its primitive cell. On its own mesh of k-points, that structure's gap is 2.6 eV in r²SCAN.", "No moments survive from a start with parallel spins.", "The band gap is indirect, from the zone-boundary point k = (0.5, 0, 0.5) to the zone-boundary point k = (0, 0.5, 1). The least direct gap lies at the zone-boundary point k = (0, 0.5, 1). Here k is in the reciprocal axes of the conventional cell."]}, "run_times": {"relaxation_and_ground_state": ["r²SCAN single point, 3 runs (8 atoms): from 9 s (7×7×7 k-mesh) to 10 s (81 k-points, spin-polarised) on 4 vCPUs (AMD EPYC), summing to 29 s.", "r²SCAN relaxation, 2 runs (8 atoms, 7 steps): 12 s (4×4×4 k-mesh) and 14 s (98 k-points) on 4 vCPUs (AMD EPYC).", "r²SCAN single point with band energies, 3 runs (8 atoms, 98 k-points): from 8 s (bands at 15 k-points) to 10 s (bands at 29 k-points) on 4 vCPUs (AMD EPYC), summing to 27 s.", "Together these used 5.5 vCPU-minutes."]}}